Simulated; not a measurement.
{"formula": "GdHfF7", "space_group": "P2_1", "property": "Bader charges", "method": {"name": "r²SCAN, with Bader's analysis of the density", "program": "our DFT code", "known_error": "In our tests on over 100 crystals, our DFT code's and VASP's mean charges of an element differed by 0.01 e in the median, and by about 0.3 e at most, in perchlorates, where our DFT code's match a calculation with all the electrons."}, "notes": ["A Bader charge is not an oxidation state: in a salt it's usually smaller, and in an alloy it also counts how the atoms share the space.", "Our own script averages the atoms' charges, and gives any maximum of the density on a bond between two like atoms of a non-metal or metalloid to those atoms.", "The values leave out spin–orbit coupling.", "The remaining notes are on the crystal's structure and ground state.", "The gap of a halide in r²SCAN is typically 25 to 35% too narrow, by our tests.", "With spin–orbit coupling a gap in r²SCAN is usually too narrow, so it needn't be nearer the real one than the gap without.", "r²SCAN can choose the wrong magnetic order, or give one to a crystal that really has none."], "caution": "The crystal's structure or ground state is in some doubt; see the notes after the results.", "structure": {"cell": {"a": 6.111, "b": 5.781, "c": 8.279, "beta": 102.78}, "sites": [["Gd", "2a", 0.155, 0, 0.1873], ["Hf", "2a", 0.3132, 0.991, 0.725], ["F", "2a", 0.0667, 0.2232, 0.7102], ["F", "2a", 0.0498, 0.3068, 0.0231], ["F", "2a", 0.1016, 0.7219, 0.7089], ["F", "2a", 0.2646, 0.9981, 0.4786], ["F", "2a", 0.3598, 0.9864, 0.9717], ["F", "2a", 0.4462, 0.2533, 0.2673], ["F", "2a", 0.4418, 0.7286, 0.2554]], "relaxed_in": "r²SCAN", "starting_structure": "a calculated one from the Materials Project"}, "values": {"mean_charges_e": {"Gd": 2.41, "Hf": 2.94, "F": -0.76}, "mean_basin_volumes_Å3": {"Gd": 13.8, "Hf": 9.8, "F": 15.8}}, "ground_state": {"method": "r²SCAN", "program": "our DFT code", "energy_above_hull_meV_per_atom": 17, "magnetic_order": "antiferromagnetic", "kind_of_order_is_decided_in_this_method": false}, "notes_on_the_results": {"notes": ["The basins leave out 6% of the cell, where the density is under 0.001 electrons per bohr³.", "The remaining notes are on the crystal's structure and ground state.", "The magnetic order is undecided, since the lowest states are too close to rank with confidence.", "The gap depends on the order: in r²SCAN and on the same k-points, another state, with a net moment of 7.0 μB per formula unit, has a gap that is 0.09 eV narrower."]}, "run_times": {"this_property": ["Our DFT code, r²SCAN single point with Bader charges (18 atoms, 150 k-points, spin-polarised): 1.9 min on 16 vCPUs (Intel Xeon)."]}}